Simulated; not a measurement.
{"formula": "Sr2MgMoO6", "space_group": "P2_1/c", "property": "orbital make-up of the electronic states", "method": {"name": "r²SCAN, with Löwdin's projections of the states", "program": "our DFT code", "known_error": "In our tests on 61 crystals, our DFT code and VASP agreed within 0.05 eV on a centre and 1 point on a share nine times in ten, but another choice of orbitals often changes a share by 10 to 60% of itself, and typically moves a centre by 0.1 eV, or by 0.3 for an early metal's d and 0.7 for a metal's p."}, "notes": ["Our DFT code projects the states on free atoms' orbitals, made orthogonal by Löwdin's method, and our own script averages over energy, so counts and shares are approximate.", "A shell's centre is the mean energy of the middle 80% of its filled states, over all its element's atoms, and its marks are the means around their 10% and 90% points. Its count includes its share of the bonds, so a formally empty shell has one too.", "What a shell has below the lowest energy that is counted, as in the 2s bands of N, O and F, is left out, so its count can be short.", "Energies are from the valence-band top, and states are counted down to −12 eV. A shell may have gaps between its marks, so its centre is a mean and needn't be a level. Weight in a distant band can pull a mark far out, and the centre too.", "The shares of the highest filled and the lowest empty state are means over any states that are degenerate with them. Those within 0.3 eV can differ, since a flatter band nearby can outweigh that state.", "The rest of the states lies in shells that aren't named, such as most elements' outer s, or in no orbital, as between the atoms. Most metals' empty p shells aren't projected on, so their neighbours' counts and shares take in part of that weight.", "The empty d shell of Sr is projected on for the shares, and not for the counts.", "The d shell of Sr is wide enough to take in part of the neighbours' states, so its weight in the filled states can be too high.", "The remaining notes are on the crystal's structure and ground state.", "The gap in r²SCAN is typically 20 to 30% too narrow, by our tests."], "structure": {"cell": {"a": 5.603, "b": 5.577, "c": 9.662, "beta": 125.38}, "sites": [["Sr", "4e", 0.2519, 0.0085, 0.7498], ["Mg", "2a", 0, 0, 0], ["Mo", "2d", 0.5, 0, 0.5], ["O", "4e", 0.2129, 0.003, 0.2593], ["O", "4e", 0.2712, 0.7288, 0.0239], ["O", "4e", 0.2966, 0.2457, 0.0241]], "relaxed_in": "r²SCAN", "starting_structure": "a calculated one from the Alexandria database"}, "values": {"filled_shells": {"Mo 4d": {"electrons_per_atom": 3.3, "centre_eV": -4.2, "lower_mark_eV": -4.9, "upper_mark_eV": -3.4}, "O 2p": {"electrons_per_atom": 5.1, "centre_eV": -2.0, "lower_mark_eV": -4.4, "upper_mark_eV": -0.4}}, "shares_within_0.3_eV_of_the_valence_band_top_percent": {"O 2p": 96, "Sr 4d": 2, "the rest": 1}, "shares_within_0.3_eV_of_the_conduction_band_bottom_percent": {"Mo 4d": 62, "O 2p": 26, "Sr 4d": 7, "the rest": 5}, "shares_of_the_highest_filled_state_percent": {"O 2p": 98, "Sr 4d": 2, "the rest": 1}, "shares_of_the_lowest_empty_state_percent": {"Mo 4d": 67, "O 2p": 19, "Sr 4d": 9, "the rest": 5}}, "ground_state": {"method": "r²SCAN", "program": "our DFT code", "energy_above_hull_meV_per_atom": 0, "magnetic_order": "none"}, "run_times": {"this_property": ["Our DFT code, r²SCAN single point with density of states, 2 runs (20 atoms, 100 k-points, 700-point k-mesh for the density of states): 37 to 39 s each on 16 vCPUs (AMD EPYC).", "Of these, the runs added for the analysis of the shells (methods run: r²SCAN) used 10 vCPU-minutes.", "Of these, the runs added for the analysis of the band edges (methods run: r²SCAN) used 9.9 vCPU-minutes.", "A calculation may also rest on runs that weren't added for it."]}}